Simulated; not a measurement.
{"formula": "Ga2SbAs", "space_group": "P-4m2", "property": "point defect", "of": {"defect": "C on As's site"}, "method": {"name": "HSE06 supercell at one k-point, with the atoms held where r²SCAN+rVV10 left them after a search in PBEsol, and corrected for its size", "program": "VASP 6.6.1, with our DFT code for the band gap and the permittivities, and pydefect 0.10.1 for the correction", "known_error": "Only two deep acceptors' levels were checked, which were 0.06 and 0.13 eV deeper than measured."}, "notes": ["Only the nearest neighbours are listed, so longer bonds may be left out.", "A shallow level's depth isn't the hybrid's own, since the model takes its mass and permittivity from the study in r²SCAN.", "The remaining notes are on the crystal's structure and ground state.", "The ground state's two gaps alone don't show whether spin–orbit coupling has inverted the bands.", "With spin–orbit coupling a gap in r²SCAN+rVV10 is usually too narrow, unless the bands are inverted, so it needn't be nearer the real one than the gap without."], "caution": "Some of these results are doubtful; see the notes after them.", "values": {"host_band_gap_eV": 0.66, "stable_charges": [0, -1], "transition_levels": [{"charges": "0/-1", "above_valence_band_eV": 0.02, "below_conduction_band_eV": 0.64, "kind": "shallow acceptor"}]}, "structure": {"cell": {"a": 4.157, "c": 5.88}, "sites": [["Ga", "2g", 0, 0.5, 0.2672], ["Sb", "1a", 0, 0, 0], ["As", "1c", 0.5, 0.5, 0.5]], "relaxed_in": "r²SCAN+rVV10", "starting_structure": "an ordered model of a disordered alloy, made by putting other elements into a structure from the Materials Project or the Crystallography Open Database and relaxing it with the learned potential PET-OMat"}, "ground_state": {"method": "r²SCAN+rVV10", "program": "our DFT code", "energy_above_hull_meV_per_atom": 35, "magnetic_order": "none"}, "notes_on_the_results": {"notes": ["Charges from +1 to −1 were calculated, in a supercell of 48 atoms whose images lie 11.0 Å apart. There, at one mean-value k-point, away from Γ, VASP relaxed eight defect structures with PBEsol, and then, with r²SCAN+rVV10, the best at each charge that the defect held. A relaxation stops, often at its first step in the second functional, once it is predicted to gain under 4 meV more in the first or 8 meV in the second, and that gain is counted. One that runs out of steps may have up to 50 meV left. The size correction (after Kumagai and Oba) uses a static permittivity of 15.9. Across a direct gap of only 0.32 eV that permittivity may be too large, and so the correction too small.", "VASP then ran HSE06 on two of the defect's structures and on the perfect cell, with the atoms held. Those are the states that were stable in r²SCAN or might become so, and the hybrid hasn't tested any other charge. The valence-band top is the perfect cell's highest level, moved by r²SCAN's step from its k-point to the true top, and the gap of 0.7 eV is HSE06's by our DFT code. These values leave out spin–orbit coupling, which narrows the ground state's gap by 0.18 eV.", "As the Fermi level rises through the gap, the defect's charge goes from 0 to −1. (0/−1) is shallow: no deeper state of its hole was found, and a hydrogen-like model with a calculated band mass of 0.36 free-electron masses binds it by roughly 0.019 eV. No positive state was found to be stable in the gap.", "Counting from the valence-band top, the study from r²SCAN+rVV10's energies, in the same gap, has (0/−1) shallow, about 0.019 eV from the valence-band top by a hydrogen-like model.", "At a charge of −1, it has 4 Ga at 2.06 Å, where As had 4 Ga at 2.49 Å.", "In HSE06 some of the charge is in a band at a charge of 0, so that state is left out.", "These further numbers aren't settled. A state at a charge of 0 isn't counted, since some of the charge is in a band. If it is counted, then by HSE06's own states, at 0 and −1, (0/−1) lies 0.21 eV inside the valence band. The energy of so spread a hole depends on the cell. At its one k-point, the perfect crystal's highest filled level lies 0.52 eV below the valence-band top, and the hole gains up to 0.11 eV by exchange with itself.", "The remaining notes are on the crystal's structure and ground state.", "In r²SCAN+rVV10, a gap as narrow as this crystal's is often half the real one, or less."]}, "run_times": {"this_property": ["Our DFT code, r²SCAN single point, 2 runs (4 atoms): 5 s (96 k-points) and 7 s (392 k-points) on 4 vCPUs (AMD EPYC).", "Our DFT code, r²SCAN single point with band energies, 4 runs (4 atoms): from 7 s (216 k-points, bands at 13 k-points) to 9 s (216 k-points, bands at 138 k-points) on 4 vCPUs (AMD EPYC), summing to 30 s.", "Our DFT code, HSE06 single point with band energies (4 atoms, 245 k-points, bands at 3 k-points): 44 s on 16 vCPUs (AMD EPYC).", "Our DFT code, r²SCAN DFPT Γ-point phonons, permittivity and Born charges with their ground state (4 atoms, 392 k-points, 4,400-point k-mesh for the density and further k-points of its own for the field's response): 47 s on 16 vCPUs (AMD EPYC).", "pydefect, finite-size charge corrections, 8 runs: 2 to 3 s each on 4 vCPUs (AMD EPYC), summing to 17 s.", "Its runs, timed or not, include those on the perfect crystal, and the semilocal search for the defect's structures."]}}